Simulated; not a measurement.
{"material": "amorphous SiO₂/largely crystalline HfO₂ with an oxide layer of 75% Pm and 25% Lu", "family": "dipole layers between amorphous silica and largely crystalline hafnia", "design": {"dopant": "Pm", "codopant": "Lu", "share": 25}, "added_cations_1e14_per_cm2": {"Lu": 1.81, "Pm": 5.44}, "method": "Learned potentials made this structure. NEP89 quenched the two films, and PET-MAD relaxed them, and then, with every mass set to 25 u, melted the middle of the stack at 5000 K, held it at 3200 K for 4.5 ps, cooled it to 1400 K in 9 ps and then to 100 K, and relaxed it. r²SCAN in our DFT code at 500 eV (PAW, Γ point, dipole correction) then relaxed it for up to 12 steps, towards 0.12 eV/Å. Atoms tagged 0 stayed where the potentials put them, and those tagged 2 moved as one body. The undoped stacks' and crystalline oxides' values were calculated beforehand in our DFT code, with the same PAW files. A threshold shift is the vacuum step of a blank, which is the same stack with a layer of HfO₂, less this stack's. The learned potential is poor for open 4f shells, so it melted La in place of Pm, and only the DFT relaxation tells the two apart. There Pm is trivalent, with its 4f electrons held in the core, so their levels are left out of the gap.", "check_against_measurements": "This method missed its check: for six elements, differences between mean shifts were 0.32 V off, where 0.25 was allowed and predicting no change gives 0.44. That supports a large change's direction, and not its size. The other quantities are unchecked. No measured shift was compared for Lu. No measured shift was compared for Pm.", "limits": "There is no silicon channel, gate metal or fixed charge, and the layer was put at the interface by hand. The potentials have no explicit long-range electrostatics. PET-MAD's energies favour large dipoles more than r²SCAN's do, so it probably exaggerates differences between layers. The slab's free faces can set its gap. The melt's height is fixed by an assumed volume for each oxide, which the added thickness mostly repeats.", "note": "This is one small glass. Its step scatters from glass to glass by 0.6 to 1.2 V, depending on the layer, so only the mean of many is a prediction. A state's shares are as our DFT code divides it among the atoms, and another division would give other shares.", "caution": "Some of these results are doubtful; see the notes after them.", "zero_of_the_shifts": "The blank only adds HfO₂ to HfO₂, which should shift nothing, yet its vacuum step lies 0.26 ± 0.05 V from that of the stack with no layer, for an unknown cause. So the zero of these shifts is unsure by about that much, and those from the blank were mostly more negative than the measured ones.", "threshold_shift_of_all_cells_V": {"mean": -0.465, "standard_error": 0.071, "cells": 128, "mean_from_the_stack_with_no_layer": -0.201}, "r2SCAN": {"vacuum_step_hafnia_less_silica_eV": -2.28, "slab_gap_eV": 3.638, "highest_filled_state_shares": {"O": 0.95, "Si": 0.03, "Hf": 0.0, "Pm": 0.01, "Lu": 0.0}, "lowest_empty_state_shares": {"O": 0.43, "Si": 0.0, "Hf": 0.52, "Pm": 0.05, "Lu": 0.0}, "threshold_shift_V": 1.135, "largest_force_left_eV_per_angstrom": 0.116, "dopants": {"Lu": {"effective_coordination_number": 4.91, "oxygen_bond_angstrom": 2.18, "share_of_its_oxygens_on_Si": 0.6, "share_of_its_oxygens_on_Hf": 0.6}, "Pm": {"effective_coordination_number": 5.04, "oxygen_bond_angstrom": 2.358, "share_of_its_oxygens_on_Si": 0.48, "share_of_its_oxygens_on_Hf": 0.56}}, "Si_O_Si_bridges": 40, "oxygens_on_one_Si": 16, "O_O_bonds": 0}, "structure_from_the_learned_potentials": {"cell_angstrom": [10.5, 10.5, 29.0], "elements": "O O O O O O O O O Si O O Si Si O Si Si Si O O O O O O O Si O O O O O Si O O O O O O O O O O Si Si Si O Si O O O Si O O O Si Si O O Si Si Si O Si O Si Si O O Si O Si Si O Hf O O Hf Hf Hf O O Hf Hf O O O O Hf O O O O Hf Hf Hf Hf Hf O O O O Hf Hf O O O Hf O Hf O O O Hf Hf O O Hf O O Hf O Hf O O O Hf Hf O O O O O O Hf O O O O O O O O O O O Pm Lu O Pm Pm O O O Lu Pm O Pm O O Pm O O O O", "tags": "01101110110101000101001000100111001000011100110111111101000100000100111121112212122111121122111111222112222212221121222222121221111122122212111111111111111111111111", "positions_angstrom": [[2.528, 2.356, 7.61], [1.182, 6.677, 10.683], [0.298, 3.703, 11.855], [9.384, 2.866, 5.337], [2.786, 2.782, 11.924], [8.122, 2.158, 15.871], [0.34, 0.706, 14.8], [5.701, 1.542, 7.995], [4.933, 1.995, 10.586], [1.857, 7.861, 9.832], [9.777, 0.232, 5.606], [0.964, 9.25, 9.792], [1.121, 2.605, 8.384], [0.75, 0.027, 13.42], [4.651, 5.591, 5.067], [5.046, 5.304, 8.221], [5.757, 1.38, 6.382], [9.863, 9.364, 9.595], [10.267, 6.33, 7.422], [2.008, 0.481, 17.969], [6.161, 8.542, 7.724], [0.676, 4.146, 8.227], [5.024, 6.582, 11.921], [8.3, 8.687, 6.055], [2.06, 7.514, 8.208], [2.782, 2.344, 5.991], [2.174, 9.785, 13.499], [6.246, 7.569, 5.282], [6.214, 5.723, 7.189], [9.137, 10.406, 10.597], [3.185, 8.265, 10.683], [8.557, 6.547, 10.321], [2.756, 3.814, 5.303], [6.211, 10.37, 5.908], [7.403, 2.483, 9.866], [10.495, 1.789, 7.542], [9.468, 9.701, 8.061], [2.093, 6.323, 5.898], [4.251, 1.66, 5.769], [5.682, 8.665, 10.341], [1.186, 2.145, 9.907], [7.192, 6.723, 9.504], [6.706, 8.83, 6.228], [8.045, 3.649, 5.923], [4.6, 8.117, 11.432], [7.644, 3.589, 13.827], [3.29, 5.213, 5.886], [9.331, 7.905, 10.055], [0.779, 1.155, 12.247], [4.734, 6.668, 9.017], [4.364, 2.524, 12.008], [5.467, 4.032, 9.092], [8.142, 1.059, 12.708], [8.489, 6.008, 11.843], [1.117, 7.121, 6.936], [8.465, 3.723, 15.238], [1.428, 1.684, 5.342], [7.371, 4.934, 5.095], [9.78, 4.975, 8.188], [1.276, 2.466, 11.493], [6.162, 5.963, 5.584], [6.855, 2.518, 5.947], [9.676, 9.382, 6.49], [8.59, 4.231, 7.363], [10.389, 1.69, 5.91], [5.984, 7.713, 9.088], [3.717, 4.89, 7.416], [0.492, 8.458, 6.245], [4.487, 5.452, 13.012], [9.245, 5.201, 9.678], [5.898, 2.472, 9.336], [8.694, 10.117, 12.157], [3.505, 9.198, 23.933], [3.76, 1.951, 17.088], [4.701, 4.24, 18.144], [6.921, 10.023, 17.902], [1.756, 2.797, 23.503], [1.757, 8.046, 23.5], [8.722, 10.126, 19.414], [7.008, 6.757, 23.869], [1.979, 7.793, 18.59], [3.505, 5.382, 22.402], [5.256, 8.045, 23.501], [9.687, 6.744, 14.457], [4.786, 8.95, 12.781], [5.128, 1.411, 18.591], [0.613, 2.764, 19.1], [0.01, 0.132, 22.402], [6.114, 8.235, 19.847], [2.356, 3.275, 16.847], [0.004, 3.948, 23.926], [5.255, 9.512, 22.113], [1.783, 1.222, 19.816], [5.259, 10.01, 19.646], [2.468, 9.155, 17.08], [6.968, 1.53, 17.468], [5.18, 3.328, 19.802], [10.431, 6.146, 17.652], [0.007, 6.758, 23.869], [3.508, 1.508, 23.875], [1.757, 4.261, 22.111], [5.856, 8.702, 16.659], [4.004, 10.05, 14.211], [8.759, 9.516, 22.109], [1.758, 1.535, 21.921], [8.76, 6.787, 21.915], [8.756, 2.795, 23.496], [0.007, 9.199, 23.927], [9.641, 7.418, 16.263], [7.004, 3.946, 23.922], [5.253, 1.533, 21.915], [7.008, 1.506, 23.866], [5.437, 6.462, 19.565], [0.249, 7.176, 19.292], [5.256, 6.784, 21.917], [10.051, 3.792, 15.212], [5.255, 2.796, 23.496], [8.756, 4.264, 22.108], [8.762, 1.536, 21.913], [0.006, 5.381, 22.401], [1.759, 6.783, 21.918], [7.007, 0.13, 22.4], [0.019, 0.117, 20.248], [3.506, 3.949, 23.928], [3.943, 8.546, 15.658], [7.005, 5.381, 22.401], [3.506, 0.131, 22.406], [0.038, 5.374, 20.221], [7.063, 0.256, 20.342], [4.367, 9.278, 18.013], [0.669, 8.664, 16.31], [3.436, 0.031, 20.34], [1.759, 9.51, 22.109], [8.758, 8.048, 23.497], [5.958, 10.297, 15.279], [3.506, 6.756, 23.873], [0.007, 1.507, 23.872], [5.254, 4.262, 22.106], [3.216, 2.701, 19.654], [7.007, 9.197, 23.926], [8.918, 1.207, 18.246], [7.666, 7.96, 15.964], [5.511, 2.538, 16.159], [6.723, 5.096, 20.206], [3.821, 5.371, 20.247], [7.397, 7.151, 13.608], [5.695, 4.932, 16.323], [10.04, 9.549, 12.935], [0.766, 5.916, 12.739], [8.474, 3.323, 11.573], [2.921, 5.551, 13.271], [7.622, 8.966, 12.417], [9.282, 8.362, 18.709], [6.694, 1.544, 14.188], [2.127, 4.602, 18.747], [3.206, 0.586, 15.82], [0.271, 1.98, 16.496], [5.574, 6.747, 17.52], [5.004, 3.975, 12.424], [9.035, 3.426, 19.825], [7.02, 2.936, 18.885], [7.756, 4.818, 16.197], [4.737, 1.438, 13.199], [5.386, 5.722, 14.363]]}, "structure_after_r2SCAN": {"cell_angstrom": [10.5, 10.5, 29.0], "elements": "O O O O O O O O O Si O O Si Si O Si Si Si O O O O O O O Si O O O O O Si O O O O O O O O O O Si Si Si O Si O O O Si O O O Si Si O O Si Si Si O Si O Si Si O O Si O Si Si O Hf O O Hf Hf Hf O O Hf Hf O O O O Hf O O O O Hf Hf Hf Hf Hf O O O O Hf Hf O O O Hf O Hf O O O Hf Hf O O Hf O O Hf O Hf O O O Hf Hf O O O O O O Hf O O O O O O O O O O O Pm Lu O Pm Pm O O O Lu Pm O Pm O O Pm O O O O", "tags": "01101110110101000101001000100111001000011100110111111101000100000100111121112212122111121122111111222112222212221121222222121221111122122212111111111111111111111111", "positions_angstrom": [[2.528, 2.356, 7.61], [1.178, 6.796, 10.727], [0.358, 3.99, 11.653], [9.384, 2.866, 5.337], [2.773, 2.89, 11.882], [8.188, 2.763, 15.777], [0.343, 1.16, 14.935], [5.701, 1.542, 7.995], [4.942, 2.091, 10.558], [1.84, 7.929, 9.809], [9.777, 0.232, 5.606], [0.951, 9.315, 9.76], [1.121, 2.605, 8.384], [0.65, 0.464, 13.534], [4.651, 5.591, 5.067], [5.046, 5.304, 8.221], [5.757, 1.38, 6.382], [9.85, 9.406, 9.603], [10.267, 6.33, 7.422], [1.994, 1.185, 17.771], [6.161, 8.542, 7.724], [0.676, 4.146, 8.227], [5.011, 6.804, 11.878], [8.3, 8.687, 6.055], [2.06, 7.514, 8.208], [2.782, 2.344, 5.991], [2.125, 10.32, 13.487], [6.246, 7.569, 5.282], [6.214, 5.723, 7.189], [9.155, 10.443, 10.635], [3.187, 8.395, 10.578], [8.565, 6.584, 10.323], [2.756, 3.814, 5.303], [6.211, 10.37, 5.908], [7.448, 2.533, 9.841], [10.495, 1.789, 7.542], [9.468, 9.701, 8.061], [2.093, 6.323, 5.898], [4.251, 1.66, 5.769], [5.695, 8.775, 10.272], [1.172, 2.158, 9.913], [7.173, 6.744, 9.557], [6.706, 8.83, 6.228], [8.045, 3.649, 5.923], [4.581, 8.311, 11.355], [7.725, 3.895, 13.542], [3.29, 5.213, 5.886], [9.324, 7.941, 10.041], [0.519, 1.571, 12.334], [4.738, 6.671, 9.022], [4.364, 2.744, 11.91], [5.497, 4.047, 9.074], [8.048, 1.258, 12.612], [8.539, 6.065, 11.855], [1.117, 7.121, 6.936], [8.522, 4.194, 14.931], [1.428, 1.684, 5.342], [7.371, 4.934, 5.095], [9.78, 4.975, 8.188], [1.259, 2.672, 11.443], [6.162, 5.963, 5.584], [6.855, 2.518, 5.947], [9.676, 9.382, 6.49], [8.59, 4.231, 7.363], [10.389, 1.69, 5.91], [5.978, 7.728, 9.09], [3.717, 4.89, 7.416], [0.492, 8.458, 6.245], [4.458, 5.672, 12.932], [9.22, 5.222, 9.67], [5.948, 2.498, 9.31], [8.65, 10.278, 12.194], [3.434, 10.029, 23.712], [3.738, 2.552, 16.876], [4.517, 4.814, 17.865], [6.991, 10.741, 17.695], [1.685, 3.628, 23.282], [1.685, 8.877, 23.28], [8.675, 10.812, 19.262], [6.937, 7.588, 23.649], [2.093, 8.37, 18.423], [3.434, 6.213, 22.182], [5.185, 8.876, 23.281], [9.79, 7.13, 14.269], [4.666, 9.225, 12.655], [5.104, 2.144, 18.446], [0.562, 3.523, 18.855], [-0.062, 0.963, 22.181], [6.203, 9.032, 19.672], [2.273, 3.827, 16.633], [-0.067, 4.779, 23.706], [5.184, 10.343, 21.892], [1.731, 1.973, 19.589], [5.214, 10.77, 19.469], [2.532, 9.775, 16.89], [6.989, 2.274, 17.404], [5.084, 4.137, 19.617], [10.491, 6.753, 17.436], [-0.064, 7.589, 23.648], [3.436, 2.339, 23.654], [1.686, 5.092, 21.89], [5.96, 9.3, 16.509], [4.016, 10.423, 14.039], [8.687, 10.347, 21.888], [1.687, 2.366, 21.7], [8.688, 7.618, 21.694], [8.685, 3.626, 23.275], [-0.064, 10.03, 23.706], [9.723, 7.974, 15.983], [6.932, 4.777, 23.702], [5.182, 2.364, 21.694], [6.936, 2.337, 23.645], [5.382, 7.308, 19.392], [0.303, 7.835, 19.049], [5.185, 7.615, 21.697], [10.115, 4.265, 14.86], [5.183, 3.627, 23.276], [8.684, 5.096, 21.887], [8.69, 2.367, 21.692], [-0.066, 6.212, 22.18], [1.688, 7.614, 21.697], [6.935, 0.961, 22.18], [-0.04, 0.931, 20.07], [3.435, 4.78, 23.708], [3.974, 9.016, 15.582], [6.934, 6.212, 22.18], [3.435, 0.962, 22.186], [-0.023, 6.075, 20.019], [7.014, 1.08, 20.126], [4.424, 9.941, 17.866], [0.78, 9.166, 16.134], [3.378, 0.791, 20.136], [1.688, 10.341, 21.888], [8.686, 8.879, 23.277], [5.987, 10.68, 15.045], [3.435, 7.588, 23.652], [-0.065, 2.338, 23.652], [5.182, 5.094, 21.886], [3.141, 3.462, 19.548], [6.936, 10.028, 23.705], [8.914, 1.996, 18.195], [7.721, 8.437, 15.788], [5.571, 3.087, 16.0], [6.627, 5.926, 20.012], [3.782, 6.092, 19.994], [7.485, 7.223, 13.56], [5.779, 5.484, 16.232], [9.958, 9.927, 13.141], [0.752, 5.994, 12.726], [8.614, 3.387, 11.458], [2.903, 5.729, 13.243], [7.641, 9.072, 12.455], [9.385, 9.1, 18.585], [6.695, 1.947, 14.087], [2.122, 5.234, 18.457], [3.354, 1.07, 15.696], [0.212, 2.649, 16.418], [5.638, 7.346, 17.382], [4.965, 4.208, 12.314], [9.031, 4.074, 19.715], [6.997, 3.804, 18.701], [7.822, 5.426, 15.72], [4.768, 1.737, 13.144], [5.394, 5.999, 14.253]]}, "notes_on_the_results": {"known_limit": "Where our DFT code holds a lanthanide's 4f shell in the core, it uses pslibrary's PAW files with an added f projector. That projector was set by agreement with VASP, so a repeat in VASP isn't wholly independent. "}, "run_times": ["melt and quench of 2 cells with the learned potential PET-MAD, 64 runs (164 atoms): 3,929 to 6,379 s each on 4 vCPUs (AMD EPYC).", "r²SCAN relaxation in our DFT code, 128 runs (164 atoms): 197 to 1,053 s each on 16 vCPUs (AMD EPYC, Intel Xeon).", "HSE06 single point in our DFT code, 4 runs (164 atoms): 778 to 956 s each on 16 vCPUs (AMD EPYC, Intel Xeon)."]}